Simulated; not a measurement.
{"formula": "In2Ga3As3S3", "space_group": "Pmm2", "property": "electric field gradients and quadrupole couplings", "method": {"name": "r²SCAN+rVV10", "program": "dft", "known_error": "In our tests on 74 crystals, 83 quadrupole couplings of various elements lay typically 10% from the measured ones, and within 25% four times in five, though small ones can be far off."}, "notes": ["The gradients are for atoms at rest. Vzz is the tensor's principal value of largest size. A coupling is the size of eQVzz/h, for the isotope's tabulated quadrupole moment Q (Stone, IAEA, INDC(NDS)-0833, 2021). A site's number counts its element's sites in the structure's order.", "Spin–orbit coupling is left out, which can move the gradients at and beside In. In our tests it moved some heavy elements' by next to nothing, and Bi's in Bi₂Se₃ by over half.", "The remaining notes are on the crystal's structure and ground state.", "The gap in r²SCAN+rVV10 is typically 20 to 30% too narrow, by our tests."], "caution": "Some of these results are doubtful; see the notes after them.", "values": {"sites": {"In": {"Vzz_1e21_V_per_m2": -9.83, "asymmetry": 0.37, "isotope": "115In", "quadrupole_coupling_size_MHz": 183, "highest_NQR_line_MHz": 30.2}, "Ga1": {"Vzz_1e21_V_per_m2": -0.7, "asymmetry": 0.65, "isotope": "69Ga", "quadrupole_coupling_size_MHz": 2.91, "highest_NQR_line_MHz": 1.55}, "Ga2": {"Vzz_1e21_V_per_m2": 1.8, "asymmetry": 0.36, "isotope": "69Ga", "quadrupole_coupling_size_MHz": 7.46, "highest_NQR_line_MHz": 3.81}, "As1": {"Vzz_1e21_V_per_m2": 1.36, "asymmetry": 0.34, "Vzz_axis": "along b", "isotope": "75As", "quadrupole_coupling_size_MHz": 10.2, "highest_NQR_line_MHz": 5.21}, "As2": {"Vzz_1e21_V_per_m2": -0.91, "asymmetry": 0.85, "Vzz_axis": "at 16° to its shortest bond (to Ga)", "isotope": "75As", "quadrupole_coupling_size_MHz": 6.81, "highest_NQR_line_MHz": 3.79}, "S1": {"Vzz_1e21_V_per_m2": -15.1, "asymmetry": 0.37, "isotope": "33S", "quadrupole_coupling_size_MHz": 25.3, "highest_NQR_line_MHz": 12.9}, "S2": {"Vzz_1e21_V_per_m2": -8.12, "asymmetry": 0.2, "isotope": "33S", "quadrupole_coupling_size_MHz": 13.6, "highest_NQR_line_MHz": 6.86}}}, "structure": {"cell": {"a": 3.981, "b": 12.082, "c": 5.595}, "sites": [["In", "2g", 0, 0.3412, 0], ["Ga", "1a", 0, 0, 0.0314], ["Ga", "2h", 0.5, 0.1656, 0.5267], ["As", "1c", 0.5, 0, 0.7796], ["As", "2g", 0, 0.1656, 0.2763], ["S", "1b", 0, 0.5, 0.2558], ["S", "2h", 0.5, 0.3339, 0.7208]], "relaxed_in": "r²SCAN+rVV10", "starting_structure": "a calculated one, made by putting other elements into a structure from the Materials Project or the Crystallography Open Database and relaxing it with the learned potential PET-OMat"}, "ground_state": {"method": "r²SCAN+rVV10", "program": "dft", "energy_above_hull_meV_per_atom": 35, "magnetic_order": "none"}, "notes_on_the_results": {"notes": ["By Löwdin's projections, As1's p orbital along the axis of Vzz holds 1.21 electrons, and the two across it 1.22 each on average; As2's p orbital along the axis of Vzz holds 1.23 electrons, and the two across it 1.23 each on average. These counts move charge from anions to cations, so they compare only between sites with like neighbours, and to about 0.03 electron. In our tests an imbalance of under 0.2 electron followed the gradient poorly.", "Where the asymmetry is near 1, Vzz's sign and axis say little."]}, "run_times": {"this_property": ["r²SCAN+rVV10 single point with electric field gradients (11 atoms, 140 k-points): 28 s on 4 vCPUs (AMD EPYC).", "r²SCAN+rVV10 single point (11 atoms, 140 k-points): 44 s on 4 vCPUs (AMD EPYC).", "Together these used 4.8 vCPU-minutes."]}}